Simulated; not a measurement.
{"formula": "Cu2CdSiSe2S2", "space_group": "C2", "property": "point defect", "of": {"defect": "F on Se's site"}, "method": {"name": "r²SCAN supercell at one k-point, searched from several starting structures in PBEsol, corrected for its size, and set against HSE06's band edges", "program": "VASP 6.6.1, with our DFT code for the band edges and the permittivity, and pydefect 0.10.1 for the correction"}, "notes": ["Charges from +1 to −1 were calculated, in a supercell of 48 atoms whose images lie 10.3 Å apart. There, at one mean-value k-point, away from Γ, VASP relaxed eleven defect structures with PBEsol, and then, with r²SCAN, the best at each charge that the defect held. A relaxation stops, often at its first step in the second functional, once it is predicted to gain under 4 meV more in the first or 8 meV in the second, and that gain is counted. One that runs out of steps may have up to 50 meV left. The size correction (after Kumagai and Oba) uses a static permittivity of 9.6 to 10.7 by axis.", "F₂ is taken as no richer than at 1000 K and 1 bar, and all else is at 0 K.", "Only the nearest neighbours are listed, so longer bonds may be left out.", "The remaining notes are on the crystal's structure and ground state.", "r²SCAN puts Cu's and Ag's filled d levels too high, so such a compound's gap is typically 0.6 to 1.1 eV too narrow, and can close."], "structure": {"cell": {"a": 11.878, "b": 5.59, "c": 5.598, "beta": 117.18}, "sites": [["Cu", "4c", 0.2504, 0, 0.2791], ["Cd", "2a", 0, 0.4972, 0], ["Si", "2b", 0, 0.018, 0.5], ["Se", "4c", 0.1342, 0.7866, 0.8546], ["S", "4c", 0.1269, 0.2277, 0.4059]], "relaxed_in": "r²SCAN", "starting_structure": "a calculated one from the Open Quantum Materials Database"}, "values": {"host_band_gap_eV": 1.86, "stable_charges": [1, -1], "further_charges_may_be_stable": true, "transition_levels": [{"charges": "+1/-1", "above_valence_band_eV": 1.67, "below_conduction_band_eV": 0.2}], "formation_energy_with_fermi_level_at_valence_band_top_eV": {"+1": 0.54, "0": 2.24, "-1": 3.88}, "formation_energy_with_fermi_level_in_mid_gap_eV": 1.47, "growth_for_these_energies": {"favours_the_defect": "most", "chemical_potentials_from_elements_at_0_K_eV": {"F": -4.14, "Se": -0.63}, "in_equilibrium_with": ["the phases into which the crystal would decompose, in its place", "solid CdSe from the Materials Project", "solid Cu₄Si from our own calculations", "solid Cd₄SiSe₆ from the Materials Project", "solid Cu₂CdSiSe₄ from the Materials Project", "solid SiF₄ from the Materials Project"]}}, "ground_state": {"method": "r²SCAN", "program": "our DFT code", "energy_above_hull_meV_per_atom": 12, "magnetic_order": "none"}, "notes_on_the_results": {"notes": ["Aligned by the mean electrostatic potential, HSE06's valence-band top lies 0.65 eV below r²SCAN's, and its conduction-band bottom 0.13 eV above r²SCAN's, whose gap is 1.08 eV with the supercell's settings. Unless it is said below, a deep level stays put while those edges move, so its depth changes by that edge's shift.", "The level (+1/−1) takes more than one electron at once, but there the charge 0 lies 0.03 eV higher, so near that a negative U isn't shown.", "At a charge of +1, it has 1 Si at 1.62 Å, where Se had 1 Si at 2.29 Å, 2 Cu at 2.44 Å and 1 Cd at 2.65 Å (of which 2 Cu are now 3.47 Å away and 1 Cd is now 3.19 Å away), and lies 0.8 Å off the site. At a charge of −1, it has 2 Cu at 2.15 to 2.21 Å and 1 Cd at 2.27 Å, where Se had 1 Si at 2.29 Å, 2 Cu at 2.44 Å and 1 Cd at 2.65 Å (of which 1 Si is now 3.15 Å away), and lies 1.0 Å off the site, and one Cd atom has moved 1.2 Å towards the defect's site.", "These energies put the crystal 12 meV per atom above its competing phases of other formulas, which is within the functional's error, so it is taken as level with them, which narrows the chemical potentials' range or fixes them.", "At a charge of −1 the defect can capture a hole from the valence-band top, which frees 1.64 eV. Its luminescence isn't settled, since with the atoms held the charge of 0 didn't stay on the defect, so these numbers are only for information. The atoms then rearrange, by 14.8 amu^½ Å in mass-weighted distance, and give 1.01 eV to phonons, so the emission peaks at 0.63 eV. Of that relaxation, 0.04 eV is the correction for the cell's size, mostly for the ions' polarisation beyond it. The motion and its forces are only those within the cell. An atom moves by 1.5 Å or more, so that distance is too long if a like site lies nearer. By the forces that set off that motion, the phonons' mean energy is 4 meV, and so the Huang–Rhys factor is 252. That makes the band 0.15 eV wide at half its height in the cold, and 0.54 eV at 300 K. The two states' parabolas cross 0.10 eV up, which is the classical barrier to capture without light. Any error in HSE06's gap passes into these energies. This capture is at the level (0/−1), 1.64 eV above the valence-band top and 0.23 eV below the conduction-band bottom. That isn't among the levels above, since the state at a charge of 0 misses being stable by 0.03 eV where it comes nearest. In that state, with one unpaired electron and 47% of the atoms' spin on one Cd, it has 1 Si at 1.62 Å and 1 Cd at 2.70 Å, where Se had 1 Si at 2.29 Å, 2 Cu at 2.44 Å and 1 Cd at 2.65 Å (of which 2 Cu are now 3.26 to 3.33 Å away), and lies 0.9 Å off the site."], "on_the_method": {"known_error": "Twenty donors' levels were 0.15 eV from measured ones on average, but the seven deeper than 0.1 eV were 0.4 off and the worst 1.4; formation energies were 0.5 eV off for Schottky and Frenkel pairs, nearly all in halides, and a like calculation of neutral oxygen vacancies was 0.8 eV off."}}, "run_times": {"this_property": ["Our DFT code, r²SCAN single point (8 atoms, 60 k-points): 9 s on 4 vCPUs (Intel Xeon 6975P-C).", "Our DFT code, HSE06 single point with band energies (8 atoms, 5×5×5 k-mesh, bands at 2 k-points): 2.1 min on 16 vCPUs (AMD EPYC).", "Our DFT code, r²SCAN single point with band energies (8 atoms, 128 k-points, bands at 4 k-points): 16 s on 4 vCPUs (AMD EPYC).", "Our DFT code, r²SCAN DFPT Γ-point phonons, permittivity and Born charges with their ground state (8 atoms, 128 k-points, 363-point k-mesh for the density and further k-points of its own for the field's response): 6.0 min on 4 vCPUs (Intel Xeon 6975P-C).", "pydefect, finite-size charge corrections, 11 runs: 3 to 4 s each on 4 vCPUs (AMD EPYC), summing to 40 s.", "Its runs, timed or not, include those on the perfect crystal, and any on an element, but not those behind its hull of competing phases."]}}